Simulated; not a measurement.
{"series": "H, at the vacancy that O208 leaves in a stack of SiO₂ on Si(001) (model 3), and in stacks of the same bonding, by the channel's share of Ge", "what_changes": "the channel's share of Ge", "about": "These values are gathered from the members' own records, and the series may have further members that aren't given here. A pair of members is compared in the methods that have both. The methods disagree on it if two put it in opposite orders, each by more than any stated margin, and it's otherwise too close to tell if one is within that margin. Signs are counted likewise. A percentage is null where the mean size is within the margin. Agreement between methods doesn't show that they're right.", "quantities": [{"quantity": "the binding energy against the free atoms or radicals, in eV, with the Fermi level at mid-gap in the material that each member names", "methods_and_checks": [{"for": ["0%: a vacancy of O, with Si"], "about": "Plane-wave PAW DFT, with waves that fade out about a cutoff of 510 eV and end at 561, the one k-point (¼, ¼, ¼) and 0.01 eV of Gaussian smearing. The meta-GGA r²SCAN and the screened hybrid HSE06 each relaxed all the atoms, at a fixed lattice. The learned potential PET-MAD proposed the forms. Each defect is in its lowest held charge, and a group such as OH is whole unless a note says otherwise. A layer's band edges are calculated apart, in the same functional on a k-mesh, and lined up by the potential at its inner atoms. They are the bulk material's, and lack a thin layer's confinement, though a monolayer's are those of the lone sheet. A crystal's have r²SCAN's shift from spin–orbit coupling, which nothing else has, and a glass's lie in the tails of its bands. Against 10 measured activation energies of H₂'s reaction with dangling bonds and of the H's loss, with zero-point terms, HSE06 was 0.35 eV off on average (16% of their size). That missed our marks, but beat predicting no change between like cases. The others' mean misses were: HISS 0.36 eV (17%), r²SCAN 0.39 eV (18%). At the Si and Ge of a channel, its barriers counted from H₂ in the gas were on average 0.33 eV too low (21%), and its energies to free an H atom 0.48 eV too high (18%). Some of the measured barriers count from H₂ dissolved in the oxide, which could move that first error by 0.1 eV (6%) either way. Those are all in Si, SiGe, SiC or SiO₂, and no other material's, passivant's or step's energy was checked. r²SCAN's anharmonic X–H stretches were on average 2.6% from 12 measured ones, some of them on free surfaces. That failed our check, as it did no better between like cases than predicting no change. Against 10 measured levels of dangling bonds at Si and SiC under SiO₂, HSE06 was 0.58 eV off on average (28% of the gap). That failed our check, as it did no better between like cases than predicting no change. On Si its +1/0 levels were on average 0.31 eV too low (28%), and its 0/−1 levels 0.13 eV too high (12%). On SiC those of a C adatom over a second-layer C, which may not be the measured centre, were 2.01 eV too high (62%). Against 46 measured levels of main-group defects in bulk crystals, placed in the middle of such stacks' channels, HSE06 gave a value for 43, and was 0.13 eV off on average (7% of the gap). That missed our marks, but beat predicting no change between like cases. Against 24 measured levels of transition metals placed likewise, HSE06 was 0.18 eV off on average (13% of the gap). That passed our check. Against 9 measured levels in insulators, which are less surely assigned, HSE06 gave a value for 7, and was 0.54 eV off on average (8% of the insulator's calculated gap), mostly too low. That missed our marks, but beat predicting no change between like cases. Against 36 measured valence offsets at insulators, HSE06 was 0.73 eV off on average (36% of their size), mostly too low. That missed our marks, but beat predicting no change between like cases. HSE06's isotropic hyperfine couplings were a median of 22% from 9 measured ones. That missed our marks, but beat predicting no change between like cases. For SiO₂ on Si(001) (model 3), the HSE06 barrier for holes from Si into amorphous SiO₂, as a mean over its interfaces, is 0.69 eV (15%) under the median of 4 laboratories' measurements. For SiO₂ on Si(001) (model 3), the HSE06 barrier for electrons from the valence edge of Si into amorphous SiO₂, as a mean over its interfaces, is 0.55 eV (13%) under the median of 2 laboratories' measurements. On SiO₂ on Si(001) (model 3): The disorder of so small a cell leaves a built-in field of about 0.5 V/nm in the film, in HSE06, which shifts its levels with depth."}, {"for": ["25%: a vacancy of O, with Si₀.₇₅Ge₀.₂₅"], "about": "Plane-wave PAW DFT, with waves that fade out about a cutoff of 510 eV and end at 561, the one k-point (¼, ¼, ¼) and 0.01 eV of Gaussian smearing. The meta-GGA r²SCAN and the screened hybrid HSE06 each relaxed all the atoms, at a fixed lattice. The learned potential PET-MAD proposed the forms. Each defect is in its lowest held charge, and a group such as OH is whole unless a note says otherwise. A layer's band edges are calculated apart, in the same functional on a k-mesh, and lined up by the potential at its inner atoms. They are the bulk material's, and lack a thin layer's confinement, though a monolayer's are those of the lone sheet. A crystal's have r²SCAN's shift from spin–orbit coupling, which nothing else has, and a glass's lie in the tails of its bands. Against 10 measured activation energies of H₂'s reaction with dangling bonds and of the H's loss, with zero-point terms, HSE06 was 0.35 eV off on average (16% of their size). That missed our marks, but beat predicting no change between like cases. The others' mean misses were: HISS 0.36 eV (17%), r²SCAN 0.39 eV (18%). At the Si and Ge of a channel, its barriers counted from H₂ in the gas were on average 0.33 eV too low (21%), and its energies to free an H atom 0.48 eV too high (18%). Some of the measured barriers count from H₂ dissolved in the oxide, which could move that first error by 0.1 eV (6%) either way. Those are all in Si, SiGe, SiC or SiO₂, and no other material's, passivant's or step's energy was checked. r²SCAN's anharmonic X–H stretches were on average 2.6% from 12 measured ones, some of them on free surfaces. That failed our check, as it did no better between like cases than predicting no change. Against 10 measured levels of dangling bonds at Si and SiC under SiO₂, HSE06 was 0.58 eV off on average (28% of the gap). That failed our check, as it did no better between like cases than predicting no change. On Si its +1/0 levels were on average 0.31 eV too low (28%), and its 0/−1 levels 0.13 eV too high (12%). On SiC those of a C adatom over a second-layer C, which may not be the measured centre, were 2.01 eV too high (62%). Against 46 measured levels of main-group defects in bulk crystals, placed in the middle of such stacks' channels, HSE06 gave a value for 43, and was 0.13 eV off on average (7% of the gap). That missed our marks, but beat predicting no change between like cases. Against 24 measured levels of transition metals placed likewise, HSE06 was 0.18 eV off on average (13% of the gap). That passed our check. Against 9 measured levels in insulators, which are less surely assigned, HSE06 gave a value for 7, and was 0.54 eV off on average (8% of the insulator's calculated gap), mostly too low. That missed our marks, but beat predicting no change between like cases. Against 36 measured valence offsets at insulators, HSE06 was 0.73 eV off on average (36% of their size), mostly too low. That missed our marks, but beat predicting no change between like cases. HSE06's isotropic hyperfine couplings were a median of 22% from 9 measured ones. That missed our marks, but beat predicting no change between like cases. On SiO₂ on strained Si₀.₇₅Ge₀.₂₅(001): The disorder of so small a cell leaves a built-in field of about 0.5 V/nm in the film, in HSE06, which shifts its levels with depth. The alloy's order has two planes of pure Si and two of half Ge in turn, which a trend with depth will follow. The three planes beside interface 2 have no Ge."}, {"for": ["50%: a vacancy of O, with Si₀.₅Ge₀.₅"], "about": "Plane-wave PAW DFT, with waves that fade out about a cutoff of 510 eV and end at 561, the one k-point (¼, ¼, ¼) and 0.01 eV of Gaussian smearing. The meta-GGA r²SCAN and the screened hybrid HSE06 each relaxed all the atoms, at a fixed lattice. The learned potential PET-MAD proposed the forms. Each defect is in its lowest held charge, and a group such as OH is whole unless a note says otherwise. A layer's band edges are calculated apart, in the same functional on a k-mesh, and lined up by the potential at its inner atoms. They are the bulk material's, and lack a thin layer's confinement, though a monolayer's are those of the lone sheet. A crystal's have r²SCAN's shift from spin–orbit coupling, which nothing else has, and a glass's lie in the tails of its bands. Against 10 measured activation energies of H₂'s reaction with dangling bonds and of the H's loss, with zero-point terms, HSE06 was 0.35 eV off on average (16% of their size). That missed our marks, but beat predicting no change between like cases. The others' mean misses were: HISS 0.36 eV (17%), r²SCAN 0.39 eV (18%). At the Si and Ge of a channel, its barriers counted from H₂ in the gas were on average 0.33 eV too low (21%), and its energies to free an H atom 0.48 eV too high (18%). Some of the measured barriers count from H₂ dissolved in the oxide, which could move that first error by 0.1 eV (6%) either way. Those are all in Si, SiGe, SiC or SiO₂, and no other material's, passivant's or step's energy was checked. r²SCAN's anharmonic X–H stretches were on average 2.6% from 12 measured ones, some of them on free surfaces. That failed our check, as it did no better between like cases than predicting no change. Against 10 measured levels of dangling bonds at Si and SiC under SiO₂, HSE06 was 0.58 eV off on average (28% of the gap). That failed our check, as it did no better between like cases than predicting no change. On Si its +1/0 levels were on average 0.31 eV too low (28%), and its 0/−1 levels 0.13 eV too high (12%). On SiC those of a C adatom over a second-layer C, which may not be the measured centre, were 2.01 eV too high (62%). Against 46 measured levels of main-group defects in bulk crystals, placed in the middle of such stacks' channels, HSE06 gave a value for 43, and was 0.13 eV off on average (7% of the gap). That missed our marks, but beat predicting no change between like cases. Against 24 measured levels of transition metals placed likewise, HSE06 was 0.18 eV off on average (13% of the gap). That passed our check. Against 9 measured levels in insulators, which are less surely assigned, HSE06 gave a value for 7, and was 0.54 eV off on average (8% of the insulator's calculated gap), mostly too low. That missed our marks, but beat predicting no change between like cases. Against 36 measured valence offsets at insulators, HSE06 was 0.73 eV off on average (36% of their size), mostly too low. That missed our marks, but beat predicting no change between like cases. HSE06's isotropic hyperfine couplings were a median of 22% from 9 measured ones. That missed our marks, but beat predicting no change between like cases. For SiO₂ on strained Si₀.₅Ge₀.₅(001), the HSE06 barrier for electrons from Si₀.₅Ge₀.₅ into amorphous SiO₂, as a mean over its interfaces, is 0.70 eV (23%) under one laboratory's measurement. On SiO₂ on strained Si₀.₅Ge₀.₅(001): The disorder of so small a cell leaves a built-in field of about 0.5 V/nm in the film, in HSE06, which shifts its levels with depth."}], "members": [{"member": "0%: a vacancy of O, with Si", "note": "At mid-gap HSE06 has the charge 0 when bare, and +1 with the passivant.", "HSE06": 1.95, "HISS": 2.06, "r²SCAN": 2.01}, {"member": "25%: a vacancy of O, with Si₀.₇₅Ge₀.₂₅", "note": "At mid-gap HSE06 has the charge 0 when bare, and +1 with the passivant.", "HSE06": 1.78, "HISS": 1.88, "r²SCAN": 1.85}, {"member": "50%: a vacancy of O, with Si₀.₅Ge₀.₅", "HSE06": 1.71, "HISS": 1.84, "r²SCAN": 1.87}], "agreement": {"margin": 0.05, "all methods": {"on_each_member's_sign": {"agree": 3, "disagree": 0}, "on_each_pair's_order": {"agree": 2, "disagree": 0, "too_close_to_tell": 1}}, "HISS against HSE06": {"on_each_member's_sign": {"agree": 3, "disagree": 0}, "on_each_pair's_order": {"agree": 2, "disagree": 0, "too_close_to_tell": 1}, "mean_difference": 0.113, "mean_absolute_difference_as_percent_of_the_mean_size": 6.3, "mean_absolute_difference_in_changes_between_members_as_percent_of_their_mean_size": 12.5}, "r²SCAN against HSE06": {"on_each_member's_sign": {"agree": 3, "disagree": 0}, "on_each_pair's_order": {"agree": 2, "disagree": 0, "too_close_to_tell": 1}, "mean_difference": 0.0967, "mean_absolute_difference_as_percent_of_the_mean_size": 5.3, "mean_absolute_difference_in_changes_between_members_as_percent_of_their_mean_size": 41.7}}}, {"quantity": "the energy that passivation takes up, in eV, with atoms exchanged with their elements and the Fermi level at mid-gap in the material that each member names", "methods_and_checks": [{"for": ["0%: a vacancy of O, with Si"], "about": "Plane-wave PAW DFT, with waves that fade out about a cutoff of 510 eV and end at 561, the one k-point (¼, ¼, ¼) and 0.01 eV of Gaussian smearing. The meta-GGA r²SCAN and the screened hybrid HSE06 each relaxed all the atoms, at a fixed lattice. The learned potential PET-MAD proposed the forms. Each defect is in its lowest held charge, and a group such as OH is whole unless a note says otherwise. A layer's band edges are calculated apart, in the same functional on a k-mesh, and lined up by the potential at its inner atoms. They are the bulk material's, and lack a thin layer's confinement, though a monolayer's are those of the lone sheet. A crystal's have r²SCAN's shift from spin–orbit coupling, which nothing else has, and a glass's lie in the tails of its bands. Against 10 measured activation energies of H₂'s reaction with dangling bonds and of the H's loss, with zero-point terms, HSE06 was 0.35 eV off on average (16% of their size). That missed our marks, but beat predicting no change between like cases. The others' mean misses were: HISS 0.36 eV (17%), r²SCAN 0.39 eV (18%). At the Si and Ge of a channel, its barriers counted from H₂ in the gas were on average 0.33 eV too low (21%), and its energies to free an H atom 0.48 eV too high (18%). Some of the measured barriers count from H₂ dissolved in the oxide, which could move that first error by 0.1 eV (6%) either way. Those are all in Si, SiGe, SiC or SiO₂, and no other material's, passivant's or step's energy was checked. r²SCAN's anharmonic X–H stretches were on average 2.6% from 12 measured ones, some of them on free surfaces. That failed our check, as it did no better between like cases than predicting no change. Against 10 measured levels of dangling bonds at Si and SiC under SiO₂, HSE06 was 0.58 eV off on average (28% of the gap). That failed our check, as it did no better between like cases than predicting no change. On Si its +1/0 levels were on average 0.31 eV too low (28%), and its 0/−1 levels 0.13 eV too high (12%). On SiC those of a C adatom over a second-layer C, which may not be the measured centre, were 2.01 eV too high (62%). Against 46 measured levels of main-group defects in bulk crystals, placed in the middle of such stacks' channels, HSE06 gave a value for 43, and was 0.13 eV off on average (7% of the gap). That missed our marks, but beat predicting no change between like cases. Against 24 measured levels of transition metals placed likewise, HSE06 was 0.18 eV off on average (13% of the gap). That passed our check. Against 9 measured levels in insulators, which are less surely assigned, HSE06 gave a value for 7, and was 0.54 eV off on average (8% of the insulator's calculated gap), mostly too low. That missed our marks, but beat predicting no change between like cases. Against 36 measured valence offsets at insulators, HSE06 was 0.73 eV off on average (36% of their size), mostly too low. That missed our marks, but beat predicting no change between like cases. HSE06's isotropic hyperfine couplings were a median of 22% from 9 measured ones. That missed our marks, but beat predicting no change between like cases. For SiO₂ on Si(001) (model 3), the HSE06 barrier for holes from Si into amorphous SiO₂, as a mean over its interfaces, is 0.69 eV (15%) under the median of 4 laboratories' measurements. For SiO₂ on Si(001) (model 3), the HSE06 barrier for electrons from the valence edge of Si into amorphous SiO₂, as a mean over its interfaces, is 0.55 eV (13%) under the median of 2 laboratories' measurements. On SiO₂ on Si(001) (model 3): The disorder of so small a cell leaves a built-in field of about 0.5 V/nm in the film, in HSE06, which shifts its levels with depth."}, {"for": ["25%: a vacancy of O, with Si₀.₇₅Ge₀.₂₅"], "about": "Plane-wave PAW DFT, with waves that fade out about a cutoff of 510 eV and end at 561, the one k-point (¼, ¼, ¼) and 0.01 eV of Gaussian smearing. The meta-GGA r²SCAN and the screened hybrid HSE06 each relaxed all the atoms, at a fixed lattice. The learned potential PET-MAD proposed the forms. Each defect is in its lowest held charge, and a group such as OH is whole unless a note says otherwise. A layer's band edges are calculated apart, in the same functional on a k-mesh, and lined up by the potential at its inner atoms. They are the bulk material's, and lack a thin layer's confinement, though a monolayer's are those of the lone sheet. A crystal's have r²SCAN's shift from spin–orbit coupling, which nothing else has, and a glass's lie in the tails of its bands. Against 10 measured activation energies of H₂'s reaction with dangling bonds and of the H's loss, with zero-point terms, HSE06 was 0.35 eV off on average (16% of their size). That missed our marks, but beat predicting no change between like cases. The others' mean misses were: HISS 0.36 eV (17%), r²SCAN 0.39 eV (18%). At the Si and Ge of a channel, its barriers counted from H₂ in the gas were on average 0.33 eV too low (21%), and its energies to free an H atom 0.48 eV too high (18%). Some of the measured barriers count from H₂ dissolved in the oxide, which could move that first error by 0.1 eV (6%) either way. Those are all in Si, SiGe, SiC or SiO₂, and no other material's, passivant's or step's energy was checked. r²SCAN's anharmonic X–H stretches were on average 2.6% from 12 measured ones, some of them on free surfaces. That failed our check, as it did no better between like cases than predicting no change. Against 10 measured levels of dangling bonds at Si and SiC under SiO₂, HSE06 was 0.58 eV off on average (28% of the gap). That failed our check, as it did no better between like cases than predicting no change. On Si its +1/0 levels were on average 0.31 eV too low (28%), and its 0/−1 levels 0.13 eV too high (12%). On SiC those of a C adatom over a second-layer C, which may not be the measured centre, were 2.01 eV too high (62%). Against 46 measured levels of main-group defects in bulk crystals, placed in the middle of such stacks' channels, HSE06 gave a value for 43, and was 0.13 eV off on average (7% of the gap). That missed our marks, but beat predicting no change between like cases. Against 24 measured levels of transition metals placed likewise, HSE06 was 0.18 eV off on average (13% of the gap). That passed our check. Against 9 measured levels in insulators, which are less surely assigned, HSE06 gave a value for 7, and was 0.54 eV off on average (8% of the insulator's calculated gap), mostly too low. That missed our marks, but beat predicting no change between like cases. Against 36 measured valence offsets at insulators, HSE06 was 0.73 eV off on average (36% of their size), mostly too low. That missed our marks, but beat predicting no change between like cases. HSE06's isotropic hyperfine couplings were a median of 22% from 9 measured ones. That missed our marks, but beat predicting no change between like cases. On SiO₂ on strained Si₀.₇₅Ge₀.₂₅(001): The disorder of so small a cell leaves a built-in field of about 0.5 V/nm in the film, in HSE06, which shifts its levels with depth. The alloy's order has two planes of pure Si and two of half Ge in turn, which a trend with depth will follow. The three planes beside interface 2 have no Ge."}, {"for": ["50%: a vacancy of O, with Si₀.₅Ge₀.₅"], "about": "Plane-wave PAW DFT, with waves that fade out about a cutoff of 510 eV and end at 561, the one k-point (¼, ¼, ¼) and 0.01 eV of Gaussian smearing. The meta-GGA r²SCAN and the screened hybrid HSE06 each relaxed all the atoms, at a fixed lattice. The learned potential PET-MAD proposed the forms. Each defect is in its lowest held charge, and a group such as OH is whole unless a note says otherwise. A layer's band edges are calculated apart, in the same functional on a k-mesh, and lined up by the potential at its inner atoms. They are the bulk material's, and lack a thin layer's confinement, though a monolayer's are those of the lone sheet. A crystal's have r²SCAN's shift from spin–orbit coupling, which nothing else has, and a glass's lie in the tails of its bands. Against 10 measured activation energies of H₂'s reaction with dangling bonds and of the H's loss, with zero-point terms, HSE06 was 0.35 eV off on average (16% of their size). That missed our marks, but beat predicting no change between like cases. The others' mean misses were: HISS 0.36 eV (17%), r²SCAN 0.39 eV (18%). At the Si and Ge of a channel, its barriers counted from H₂ in the gas were on average 0.33 eV too low (21%), and its energies to free an H atom 0.48 eV too high (18%). Some of the measured barriers count from H₂ dissolved in the oxide, which could move that first error by 0.1 eV (6%) either way. Those are all in Si, SiGe, SiC or SiO₂, and no other material's, passivant's or step's energy was checked. r²SCAN's anharmonic X–H stretches were on average 2.6% from 12 measured ones, some of them on free surfaces. That failed our check, as it did no better between like cases than predicting no change. Against 10 measured levels of dangling bonds at Si and SiC under SiO₂, HSE06 was 0.58 eV off on average (28% of the gap). That failed our check, as it did no better between like cases than predicting no change. On Si its +1/0 levels were on average 0.31 eV too low (28%), and its 0/−1 levels 0.13 eV too high (12%). On SiC those of a C adatom over a second-layer C, which may not be the measured centre, were 2.01 eV too high (62%). Against 46 measured levels of main-group defects in bulk crystals, placed in the middle of such stacks' channels, HSE06 gave a value for 43, and was 0.13 eV off on average (7% of the gap). That missed our marks, but beat predicting no change between like cases. Against 24 measured levels of transition metals placed likewise, HSE06 was 0.18 eV off on average (13% of the gap). That passed our check. Against 9 measured levels in insulators, which are less surely assigned, HSE06 gave a value for 7, and was 0.54 eV off on average (8% of the insulator's calculated gap), mostly too low. That missed our marks, but beat predicting no change between like cases. Against 36 measured valence offsets at insulators, HSE06 was 0.73 eV off on average (36% of their size), mostly too low. That missed our marks, but beat predicting no change between like cases. HSE06's isotropic hyperfine couplings were a median of 22% from 9 measured ones. That missed our marks, but beat predicting no change between like cases. For SiO₂ on strained Si₀.₅Ge₀.₅(001), the HSE06 barrier for electrons from Si₀.₅Ge₀.₅ into amorphous SiO₂, as a mean over its interfaces, is 0.70 eV (23%) under one laboratory's measurement. On SiO₂ on strained Si₀.₅Ge₀.₅(001): The disorder of so small a cell leaves a built-in field of about 0.5 V/nm in the film, in HSE06, which shifts its levels with depth."}], "members": [{"member": "0%: a vacancy of O, with Si", "note": "At mid-gap HSE06 has the charge 0 when bare, and +1 with the passivant.", "HSE06": 0.32, "HISS": 0.2, "r²SCAN": 0.33}, {"member": "25%: a vacancy of O, with Si₀.₇₅Ge₀.₂₅", "note": "At mid-gap HSE06 has the charge 0 when bare, and +1 with the passivant.", "HSE06": 0.48, "HISS": 0.38, "r²SCAN": 0.48}, {"member": "50%: a vacancy of O, with Si₀.₅Ge₀.₅", "HSE06": 0.56, "HISS": 0.42, "r²SCAN": 0.47}], "agreement": {"margin": 0.05, "all methods": {"on_each_member's_sign": {"agree": 3, "disagree": 0}, "on_each_pair's_order": {"agree": 2, "disagree": 0, "too_close_to_tell": 1}}, "HISS against HSE06": {"on_each_member's_sign": {"agree": 3, "disagree": 0}, "on_each_pair's_order": {"agree": 2, "disagree": 0, "too_close_to_tell": 1}, "mean_difference": -0.12, "mean_absolute_difference_as_percent_of_the_mean_size": 26.5, "mean_absolute_difference_in_changes_between_members_as_percent_of_their_mean_size": 16.7}, "r²SCAN against HSE06": {"on_each_member's_sign": {"agree": 3, "disagree": 0}, "on_each_pair's_order": {"agree": 2, "disagree": 0, "too_close_to_tell": 1}, "mean_difference": -0.0267, "mean_absolute_difference_as_percent_of_the_mean_size": 7.4, "mean_absolute_difference_in_changes_between_members_as_percent_of_their_mean_size": 41.7}}}, {"quantity": "the level +1/0 with the passivant, in eV over the valence edge of the material that each member names", "methods_and_checks": [{"for": ["0%: a vacancy of O, with Si"], "about": "Plane-wave PAW DFT, with waves that fade out about a cutoff of 510 eV and end at 561, the one k-point (¼, ¼, ¼) and 0.01 eV of Gaussian smearing. The meta-GGA r²SCAN and the screened hybrid HSE06 each relaxed all the atoms, at a fixed lattice. The learned potential PET-MAD proposed the forms. Each defect is in its lowest held charge, and a group such as OH is whole unless a note says otherwise. A layer's band edges are calculated apart, in the same functional on a k-mesh, and lined up by the potential at its inner atoms. They are the bulk material's, and lack a thin layer's confinement, though a monolayer's are those of the lone sheet. A crystal's have r²SCAN's shift from spin–orbit coupling, which nothing else has, and a glass's lie in the tails of its bands. Against 10 measured activation energies of H₂'s reaction with dangling bonds and of the H's loss, with zero-point terms, HSE06 was 0.35 eV off on average (16% of their size). That missed our marks, but beat predicting no change between like cases. The others' mean misses were: HISS 0.36 eV (17%), r²SCAN 0.39 eV (18%). At the Si and Ge of a channel, its barriers counted from H₂ in the gas were on average 0.33 eV too low (21%), and its energies to free an H atom 0.48 eV too high (18%). Some of the measured barriers count from H₂ dissolved in the oxide, which could move that first error by 0.1 eV (6%) either way. Those are all in Si, SiGe, SiC or SiO₂, and no other material's, passivant's or step's energy was checked. r²SCAN's anharmonic X–H stretches were on average 2.6% from 12 measured ones, some of them on free surfaces. That failed our check, as it did no better between like cases than predicting no change. Against 10 measured levels of dangling bonds at Si and SiC under SiO₂, HSE06 was 0.58 eV off on average (28% of the gap). That failed our check, as it did no better between like cases than predicting no change. On Si its +1/0 levels were on average 0.31 eV too low (28%), and its 0/−1 levels 0.13 eV too high (12%). On SiC those of a C adatom over a second-layer C, which may not be the measured centre, were 2.01 eV too high (62%). Against 46 measured levels of main-group defects in bulk crystals, placed in the middle of such stacks' channels, HSE06 gave a value for 43, and was 0.13 eV off on average (7% of the gap). That missed our marks, but beat predicting no change between like cases. Against 24 measured levels of transition metals placed likewise, HSE06 was 0.18 eV off on average (13% of the gap). That passed our check. Against 9 measured levels in insulators, which are less surely assigned, HSE06 gave a value for 7, and was 0.54 eV off on average (8% of the insulator's calculated gap), mostly too low. That missed our marks, but beat predicting no change between like cases. Against 36 measured valence offsets at insulators, HSE06 was 0.73 eV off on average (36% of their size), mostly too low. That missed our marks, but beat predicting no change between like cases. HSE06's isotropic hyperfine couplings were a median of 22% from 9 measured ones. That missed our marks, but beat predicting no change between like cases. For SiO₂ on Si(001) (model 3), the HSE06 barrier for holes from Si into amorphous SiO₂, as a mean over its interfaces, is 0.69 eV (15%) under the median of 4 laboratories' measurements. For SiO₂ on Si(001) (model 3), the HSE06 barrier for electrons from the valence edge of Si into amorphous SiO₂, as a mean over its interfaces, is 0.55 eV (13%) under the median of 2 laboratories' measurements. On SiO₂ on Si(001) (model 3): The disorder of so small a cell leaves a built-in field of about 0.5 V/nm in the film, in HSE06, which shifts its levels with depth."}, {"for": ["25%: a vacancy of O, with Si₀.₇₅Ge₀.₂₅"], "about": "Plane-wave PAW DFT, with waves that fade out about a cutoff of 510 eV and end at 561, the one k-point (¼, ¼, ¼) and 0.01 eV of Gaussian smearing. The meta-GGA r²SCAN and the screened hybrid HSE06 each relaxed all the atoms, at a fixed lattice. The learned potential PET-MAD proposed the forms. Each defect is in its lowest held charge, and a group such as OH is whole unless a note says otherwise. A layer's band edges are calculated apart, in the same functional on a k-mesh, and lined up by the potential at its inner atoms. They are the bulk material's, and lack a thin layer's confinement, though a monolayer's are those of the lone sheet. A crystal's have r²SCAN's shift from spin–orbit coupling, which nothing else has, and a glass's lie in the tails of its bands. Against 10 measured activation energies of H₂'s reaction with dangling bonds and of the H's loss, with zero-point terms, HSE06 was 0.35 eV off on average (16% of their size). That missed our marks, but beat predicting no change between like cases. The others' mean misses were: HISS 0.36 eV (17%), r²SCAN 0.39 eV (18%). At the Si and Ge of a channel, its barriers counted from H₂ in the gas were on average 0.33 eV too low (21%), and its energies to free an H atom 0.48 eV too high (18%). Some of the measured barriers count from H₂ dissolved in the oxide, which could move that first error by 0.1 eV (6%) either way. Those are all in Si, SiGe, SiC or SiO₂, and no other material's, passivant's or step's energy was checked. r²SCAN's anharmonic X–H stretches were on average 2.6% from 12 measured ones, some of them on free surfaces. That failed our check, as it did no better between like cases than predicting no change. Against 10 measured levels of dangling bonds at Si and SiC under SiO₂, HSE06 was 0.58 eV off on average (28% of the gap). That failed our check, as it did no better between like cases than predicting no change. On Si its +1/0 levels were on average 0.31 eV too low (28%), and its 0/−1 levels 0.13 eV too high (12%). On SiC those of a C adatom over a second-layer C, which may not be the measured centre, were 2.01 eV too high (62%). Against 46 measured levels of main-group defects in bulk crystals, placed in the middle of such stacks' channels, HSE06 gave a value for 43, and was 0.13 eV off on average (7% of the gap). That missed our marks, but beat predicting no change between like cases. Against 24 measured levels of transition metals placed likewise, HSE06 was 0.18 eV off on average (13% of the gap). That passed our check. Against 9 measured levels in insulators, which are less surely assigned, HSE06 gave a value for 7, and was 0.54 eV off on average (8% of the insulator's calculated gap), mostly too low. That missed our marks, but beat predicting no change between like cases. Against 36 measured valence offsets at insulators, HSE06 was 0.73 eV off on average (36% of their size), mostly too low. That missed our marks, but beat predicting no change between like cases. HSE06's isotropic hyperfine couplings were a median of 22% from 9 measured ones. That missed our marks, but beat predicting no change between like cases. On SiO₂ on strained Si₀.₇₅Ge₀.₂₅(001): The disorder of so small a cell leaves a built-in field of about 0.5 V/nm in the film, in HSE06, which shifts its levels with depth. The alloy's order has two planes of pure Si and two of half Ge in turn, which a trend with depth will follow. The three planes beside interface 2 have no Ge."}, {"for": ["50%: a vacancy of O, with Si₀.₅Ge₀.₅"], "about": "Plane-wave PAW DFT, with waves that fade out about a cutoff of 510 eV and end at 561, the one k-point (¼, ¼, ¼) and 0.01 eV of Gaussian smearing. The meta-GGA r²SCAN and the screened hybrid HSE06 each relaxed all the atoms, at a fixed lattice. The learned potential PET-MAD proposed the forms. Each defect is in its lowest held charge, and a group such as OH is whole unless a note says otherwise. A layer's band edges are calculated apart, in the same functional on a k-mesh, and lined up by the potential at its inner atoms. They are the bulk material's, and lack a thin layer's confinement, though a monolayer's are those of the lone sheet. A crystal's have r²SCAN's shift from spin–orbit coupling, which nothing else has, and a glass's lie in the tails of its bands. Against 10 measured activation energies of H₂'s reaction with dangling bonds and of the H's loss, with zero-point terms, HSE06 was 0.35 eV off on average (16% of their size). That missed our marks, but beat predicting no change between like cases. The others' mean misses were: HISS 0.36 eV (17%), r²SCAN 0.39 eV (18%). At the Si and Ge of a channel, its barriers counted from H₂ in the gas were on average 0.33 eV too low (21%), and its energies to free an H atom 0.48 eV too high (18%). Some of the measured barriers count from H₂ dissolved in the oxide, which could move that first error by 0.1 eV (6%) either way. Those are all in Si, SiGe, SiC or SiO₂, and no other material's, passivant's or step's energy was checked. r²SCAN's anharmonic X–H stretches were on average 2.6% from 12 measured ones, some of them on free surfaces. That failed our check, as it did no better between like cases than predicting no change. Against 10 measured levels of dangling bonds at Si and SiC under SiO₂, HSE06 was 0.58 eV off on average (28% of the gap). That failed our check, as it did no better between like cases than predicting no change. On Si its +1/0 levels were on average 0.31 eV too low (28%), and its 0/−1 levels 0.13 eV too high (12%). On SiC those of a C adatom over a second-layer C, which may not be the measured centre, were 2.01 eV too high (62%). Against 46 measured levels of main-group defects in bulk crystals, placed in the middle of such stacks' channels, HSE06 gave a value for 43, and was 0.13 eV off on average (7% of the gap). That missed our marks, but beat predicting no change between like cases. Against 24 measured levels of transition metals placed likewise, HSE06 was 0.18 eV off on average (13% of the gap). That passed our check. Against 9 measured levels in insulators, which are less surely assigned, HSE06 gave a value for 7, and was 0.54 eV off on average (8% of the insulator's calculated gap), mostly too low. That missed our marks, but beat predicting no change between like cases. Against 36 measured valence offsets at insulators, HSE06 was 0.73 eV off on average (36% of their size), mostly too low. That missed our marks, but beat predicting no change between like cases. HSE06's isotropic hyperfine couplings were a median of 22% from 9 measured ones. That missed our marks, but beat predicting no change between like cases. For SiO₂ on strained Si₀.₅Ge₀.₅(001), the HSE06 barrier for electrons from Si₀.₅Ge₀.₅ into amorphous SiO₂, as a mean over its interfaces, is 0.70 eV (23%) under one laboratory's measurement. On SiO₂ on strained Si₀.₅Ge₀.₅(001): The disorder of so small a cell leaves a built-in field of about 0.5 V/nm in the film, in HSE06, which shifts its levels with depth."}], "members": [{"member": "0%: a vacancy of O, with Si", "note": "In HSE06 these two charges are never the lowest together.", "HSE06": 0.82, "HISS": 0.94, "TASK": 0.62, "r²SCAN": 0.56}, {"member": "25%: a vacancy of O, with Si₀.₇₅Ge₀.₂₅", "HSE06": 0.57, "HISS": 0.68, "TASK": 0.38, "r²SCAN": 0.34}, {"member": "50%: a vacancy of O, with Si₀.₅Ge₀.₅", "HSE06": 0.34, "HISS": 0.42, "TASK": 0.18, "r²SCAN": 0.12}], "agreement": {"margin": 0.05, "HISS against HSE06": {"on_each_member's_sign": {"agree": 3, "disagree": 0}, "on_each_pair's_order": {"agree": 3, "disagree": 0}, "mean_difference": 0.103, "mean_absolute_difference_as_percent_of_the_mean_size": 17.9, "mean_absolute_difference_in_changes_between_members_as_percent_of_their_mean_size": 8.3}, "TASK against HSE06": {"on_each_member's_sign": {"agree": 3, "disagree": 0}, "on_each_pair's_order": {"agree": 3, "disagree": 0}, "mean_difference": -0.183, "mean_absolute_difference_as_percent_of_the_mean_size": 31.8, "mean_absolute_difference_in_changes_between_members_as_percent_of_their_mean_size": 8.3}, "r²SCAN against HSE06": {"on_each_member's_sign": {"agree": 3, "disagree": 0}, "on_each_pair's_order": {"agree": 3, "disagree": 0}, "mean_difference": -0.237, "mean_absolute_difference_as_percent_of_the_mean_size": 41.0, "mean_absolute_difference_in_changes_between_members_as_percent_of_their_mean_size": 8.3}}}, {"quantity": "the level 0/−1 with the passivant, in eV over the valence edge of the material that each member names", "methods_and_checks": [{"for": ["0%: a vacancy of O, with Si"], "about": "Plane-wave PAW DFT, with waves that fade out about a cutoff of 510 eV and end at 561, the one k-point (¼, ¼, ¼) and 0.01 eV of Gaussian smearing. The meta-GGA r²SCAN and the screened hybrid HSE06 each relaxed all the atoms, at a fixed lattice. The learned potential PET-MAD proposed the forms. Each defect is in its lowest held charge, and a group such as OH is whole unless a note says otherwise. A layer's band edges are calculated apart, in the same functional on a k-mesh, and lined up by the potential at its inner atoms. They are the bulk material's, and lack a thin layer's confinement, though a monolayer's are those of the lone sheet. A crystal's have r²SCAN's shift from spin–orbit coupling, which nothing else has, and a glass's lie in the tails of its bands. Against 10 measured activation energies of H₂'s reaction with dangling bonds and of the H's loss, with zero-point terms, HSE06 was 0.35 eV off on average (16% of their size). That missed our marks, but beat predicting no change between like cases. The others' mean misses were: HISS 0.36 eV (17%), r²SCAN 0.39 eV (18%). At the Si and Ge of a channel, its barriers counted from H₂ in the gas were on average 0.33 eV too low (21%), and its energies to free an H atom 0.48 eV too high (18%). Some of the measured barriers count from H₂ dissolved in the oxide, which could move that first error by 0.1 eV (6%) either way. Those are all in Si, SiGe, SiC or SiO₂, and no other material's, passivant's or step's energy was checked. r²SCAN's anharmonic X–H stretches were on average 2.6% from 12 measured ones, some of them on free surfaces. That failed our check, as it did no better between like cases than predicting no change. Against 10 measured levels of dangling bonds at Si and SiC under SiO₂, HSE06 was 0.58 eV off on average (28% of the gap). That failed our check, as it did no better between like cases than predicting no change. On Si its +1/0 levels were on average 0.31 eV too low (28%), and its 0/−1 levels 0.13 eV too high (12%). On SiC those of a C adatom over a second-layer C, which may not be the measured centre, were 2.01 eV too high (62%). Against 46 measured levels of main-group defects in bulk crystals, placed in the middle of such stacks' channels, HSE06 gave a value for 43, and was 0.13 eV off on average (7% of the gap). That missed our marks, but beat predicting no change between like cases. Against 24 measured levels of transition metals placed likewise, HSE06 was 0.18 eV off on average (13% of the gap). That passed our check. Against 9 measured levels in insulators, which are less surely assigned, HSE06 gave a value for 7, and was 0.54 eV off on average (8% of the insulator's calculated gap), mostly too low. That missed our marks, but beat predicting no change between like cases. Against 36 measured valence offsets at insulators, HSE06 was 0.73 eV off on average (36% of their size), mostly too low. That missed our marks, but beat predicting no change between like cases. HSE06's isotropic hyperfine couplings were a median of 22% from 9 measured ones. That missed our marks, but beat predicting no change between like cases. For SiO₂ on Si(001) (model 3), the HSE06 barrier for holes from Si into amorphous SiO₂, as a mean over its interfaces, is 0.69 eV (15%) under the median of 4 laboratories' measurements. For SiO₂ on Si(001) (model 3), the HSE06 barrier for electrons from the valence edge of Si into amorphous SiO₂, as a mean over its interfaces, is 0.55 eV (13%) under the median of 2 laboratories' measurements. On SiO₂ on Si(001) (model 3): The disorder of so small a cell leaves a built-in field of about 0.5 V/nm in the film, in HSE06, which shifts its levels with depth."}, {"for": ["25%: a vacancy of O, with Si₀.₇₅Ge₀.₂₅"], "about": "Plane-wave PAW DFT, with waves that fade out about a cutoff of 510 eV and end at 561, the one k-point (¼, ¼, ¼) and 0.01 eV of Gaussian smearing. The meta-GGA r²SCAN and the screened hybrid HSE06 each relaxed all the atoms, at a fixed lattice. The learned potential PET-MAD proposed the forms. Each defect is in its lowest held charge, and a group such as OH is whole unless a note says otherwise. A layer's band edges are calculated apart, in the same functional on a k-mesh, and lined up by the potential at its inner atoms. They are the bulk material's, and lack a thin layer's confinement, though a monolayer's are those of the lone sheet. A crystal's have r²SCAN's shift from spin–orbit coupling, which nothing else has, and a glass's lie in the tails of its bands. Against 10 measured activation energies of H₂'s reaction with dangling bonds and of the H's loss, with zero-point terms, HSE06 was 0.35 eV off on average (16% of their size). That missed our marks, but beat predicting no change between like cases. The others' mean misses were: HISS 0.36 eV (17%), r²SCAN 0.39 eV (18%). At the Si and Ge of a channel, its barriers counted from H₂ in the gas were on average 0.33 eV too low (21%), and its energies to free an H atom 0.48 eV too high (18%). Some of the measured barriers count from H₂ dissolved in the oxide, which could move that first error by 0.1 eV (6%) either way. Those are all in Si, SiGe, SiC or SiO₂, and no other material's, passivant's or step's energy was checked. r²SCAN's anharmonic X–H stretches were on average 2.6% from 12 measured ones, some of them on free surfaces. That failed our check, as it did no better between like cases than predicting no change. Against 10 measured levels of dangling bonds at Si and SiC under SiO₂, HSE06 was 0.58 eV off on average (28% of the gap). That failed our check, as it did no better between like cases than predicting no change. On Si its +1/0 levels were on average 0.31 eV too low (28%), and its 0/−1 levels 0.13 eV too high (12%). On SiC those of a C adatom over a second-layer C, which may not be the measured centre, were 2.01 eV too high (62%). Against 46 measured levels of main-group defects in bulk crystals, placed in the middle of such stacks' channels, HSE06 gave a value for 43, and was 0.13 eV off on average (7% of the gap). That missed our marks, but beat predicting no change between like cases. Against 24 measured levels of transition metals placed likewise, HSE06 was 0.18 eV off on average (13% of the gap). That passed our check. Against 9 measured levels in insulators, which are less surely assigned, HSE06 gave a value for 7, and was 0.54 eV off on average (8% of the insulator's calculated gap), mostly too low. That missed our marks, but beat predicting no change between like cases. Against 36 measured valence offsets at insulators, HSE06 was 0.73 eV off on average (36% of their size), mostly too low. That missed our marks, but beat predicting no change between like cases. HSE06's isotropic hyperfine couplings were a median of 22% from 9 measured ones. That missed our marks, but beat predicting no change between like cases. On SiO₂ on strained Si₀.₇₅Ge₀.₂₅(001): The disorder of so small a cell leaves a built-in field of about 0.5 V/nm in the film, in HSE06, which shifts its levels with depth. The alloy's order has two planes of pure Si and two of half Ge in turn, which a trend with depth will follow. The three planes beside interface 2 have no Ge."}, {"for": ["50%: a vacancy of O, with Si₀.₅Ge₀.₅"], "about": "Plane-wave PAW DFT, with waves that fade out about a cutoff of 510 eV and end at 561, the one k-point (¼, ¼, ¼) and 0.01 eV of Gaussian smearing. The meta-GGA r²SCAN and the screened hybrid HSE06 each relaxed all the atoms, at a fixed lattice. The learned potential PET-MAD proposed the forms. Each defect is in its lowest held charge, and a group such as OH is whole unless a note says otherwise. A layer's band edges are calculated apart, in the same functional on a k-mesh, and lined up by the potential at its inner atoms. They are the bulk material's, and lack a thin layer's confinement, though a monolayer's are those of the lone sheet. A crystal's have r²SCAN's shift from spin–orbit coupling, which nothing else has, and a glass's lie in the tails of its bands. Against 10 measured activation energies of H₂'s reaction with dangling bonds and of the H's loss, with zero-point terms, HSE06 was 0.35 eV off on average (16% of their size). That missed our marks, but beat predicting no change between like cases. The others' mean misses were: HISS 0.36 eV (17%), r²SCAN 0.39 eV (18%). At the Si and Ge of a channel, its barriers counted from H₂ in the gas were on average 0.33 eV too low (21%), and its energies to free an H atom 0.48 eV too high (18%). Some of the measured barriers count from H₂ dissolved in the oxide, which could move that first error by 0.1 eV (6%) either way. Those are all in Si, SiGe, SiC or SiO₂, and no other material's, passivant's or step's energy was checked. r²SCAN's anharmonic X–H stretches were on average 2.6% from 12 measured ones, some of them on free surfaces. That failed our check, as it did no better between like cases than predicting no change. Against 10 measured levels of dangling bonds at Si and SiC under SiO₂, HSE06 was 0.58 eV off on average (28% of the gap). That failed our check, as it did no better between like cases than predicting no change. On Si its +1/0 levels were on average 0.31 eV too low (28%), and its 0/−1 levels 0.13 eV too high (12%). On SiC those of a C adatom over a second-layer C, which may not be the measured centre, were 2.01 eV too high (62%). Against 46 measured levels of main-group defects in bulk crystals, placed in the middle of such stacks' channels, HSE06 gave a value for 43, and was 0.13 eV off on average (7% of the gap). That missed our marks, but beat predicting no change between like cases. Against 24 measured levels of transition metals placed likewise, HSE06 was 0.18 eV off on average (13% of the gap). That passed our check. Against 9 measured levels in insulators, which are less surely assigned, HSE06 gave a value for 7, and was 0.54 eV off on average (8% of the insulator's calculated gap), mostly too low. That missed our marks, but beat predicting no change between like cases. Against 36 measured valence offsets at insulators, HSE06 was 0.73 eV off on average (36% of their size), mostly too low. That missed our marks, but beat predicting no change between like cases. HSE06's isotropic hyperfine couplings were a median of 22% from 9 measured ones. That missed our marks, but beat predicting no change between like cases. For SiO₂ on strained Si₀.₅Ge₀.₅(001), the HSE06 barrier for electrons from Si₀.₅Ge₀.₅ into amorphous SiO₂, as a mean over its interfaces, is 0.70 eV (23%) under one laboratory's measurement. On SiO₂ on strained Si₀.₅Ge₀.₅(001): The disorder of so small a cell leaves a built-in field of about 0.5 V/nm in the film, in HSE06, which shifts its levels with depth."}], "members": [{"member": "0%: a vacancy of O, with Si", "note": "In HSE06 these two charges are never the lowest together.", "HSE06": 0.72, "HISS": 1.12, "TASK": 0.51, "r²SCAN": 0.51}, {"member": "25%: a vacancy of O, with Si₀.₇₅Ge₀.₂₅", "HSE06": 0.65, "HISS": 1.03, "TASK": 0.41, "r²SCAN": 0.42}, {"member": "50%: a vacancy of O, with Si₀.₅Ge₀.₅", "HSE06": 0.39, "HISS": 0.76, "TASK": 0.19, "r²SCAN": 0.18}], "agreement": {"margin": 0.05, "HISS against HSE06": {"on_each_member's_sign": {"agree": 3, "disagree": 0}, "on_each_pair's_order": {"agree": 3, "disagree": 0}, "mean_difference": 0.383, "mean_absolute_difference_as_percent_of_the_mean_size": 65.3, "mean_absolute_difference_in_changes_between_members_as_percent_of_their_mean_size": 9.1}, "TASK against HSE06": {"on_each_member's_sign": {"agree": 3, "disagree": 0}, "on_each_pair's_order": {"agree": 3, "disagree": 0}, "mean_difference": -0.217, "mean_absolute_difference_as_percent_of_the_mean_size": 36.9, "mean_absolute_difference_in_changes_between_members_as_percent_of_their_mean_size": 12.1}, "r²SCAN against HSE06": {"on_each_member's_sign": {"agree": 3, "disagree": 0}, "on_each_pair's_order": {"agree": 3, "disagree": 0}, "mean_difference": -0.217, "mean_absolute_difference_as_percent_of_the_mean_size": 36.9, "mean_absolute_difference_in_changes_between_members_as_percent_of_their_mean_size": 6.1}}}]}